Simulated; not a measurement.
{"formula": "Ba2YSbO6", "space_group": "Fm-3m", "property": "point defect", "of": {"defect": "Zr on Y's site"}, "method": {"name": "DD-RSH-CAM supercell at one k-point, with the atoms held where r²SCAN left them after a search in PBEsol, and corrected for its size", "program": "Our DFT code for the hybrid's energies, with VASP 6.6.1 for the search and the defect's orbitals, our DFT code for the band gap and the permittivities, and pydefect 0.10.1 for the correction", "known_error": "Seventeen donors' levels were 0.19 eV from measured ones on average, but the six deeper than 0.1 eV were 0.4 off and the worst 1.7. Those checks against measurement, and any on this hybrid's levels in the notes, took its energies from VASP, and weren't repeated with our DFT code's, which are used here."}, "notes": ["Charges from +1 to −1 were calculated, in a supercell of 60 atoms whose images lie 10.3 Å apart. There, at one mean-value k-point, away from Γ, VASP relaxed eight defect structures with PBEsol, and then, with r²SCAN, the best at each charge that the defect held. A relaxation stops, often at its first step in the second functional, once it is predicted to gain under 4 meV more in the first or 8 meV in the second, and that gain is counted. One that runs out of steps may have up to 50 meV left. The size correction (after Kumagai and Oba) uses a static permittivity of 22.", "Where Zr has a partly filled d or f shell, its levels are less sure, since its structures and spins are r²SCAN's, and a hybrid too can misplace such a shell.", "Only the nearest neighbours are listed, so longer bonds may be left out.", "In our tests on nine oxides of Zn, Cd or main-group metals, DD-RSH-CAM's gap was always wider than the measured one, by 0.7 eV on average. So this gap may be too wide, and levels may lie nearer one edge or both than is given.", "The remaining notes are on the crystal's structure and ground state.", "The gap in r²SCAN is typically 20 to 30% too narrow, by our tests."], "caution": "Some of these results are doubtful; see the notes after them.", "structure": {"cell": {"a": 8.434}, "sites": [["Ba", "8c", 0.25, 0.25, 0.25], ["Y", "4a", 0, 0, 0], ["Sb", "4b", 0.5, 0.5, 0.5], ["O", "24e", 0.2639, 0, 0]], "relaxed_in": "r²SCAN", "starting_structure": "a calculated one from the Materials Project"}, "values": {"host_band_gap_eV": 7.15, "stable_charges": [1, -1], "transition_levels": [{"charges": "+1/-1", "above_valence_band_eV": 5.47, "below_conduction_band_eV": 1.69}]}, "ground_state": {"method": "r²SCAN", "program": "our DFT code", "energy_above_hull_meV_per_atom": 0, "magnetic_order": "none"}, "notes_on_the_results": {"notes": ["VASP then ran DD-RSH-CAM on four of the defect's structures and on the perfect cell, with the atoms held. Those are the states that were stable in r²SCAN or might become so, and the hybrid hasn't tested any other charge. The valence-band top is the perfect cell's highest level, moved by r²SCAN's step from its k-point to the true top, and the gap of 7.2 eV is DD-RSH-CAM's by our DFT code. These values leave out spin–orbit coupling, which hardly changes the ground state's gap. DD-RSH-CAM's share of exact exchange falls from 100% at short range to 25% at long range, which is the inverse of the crystal's electronic permittivity, and is half way between at 0.3 Å. Our DFT code then ran each of VASP's DD-RSH-CAM supercells again, with its own PAW files, starting from VASP's spins, and sought no other spin. The hybrid's energies and forces, the potentials for its size corrections and the perfect cell's levels are all our DFT code's. VASP's runs give only the shapes and heights of the defect's orbitals, which decide whether a state counts, and the atoms' shares of the spin.", "As the Fermi level rises through the gap, the defect's charge goes from +1 to −1. (+1/−1) lies 5.47 eV above the valence-band top and 1.69 eV below the conduction-band bottom. It takes more than one electron at once (negative U), and there the charge 0 lies 0.58 eV higher.", "Counting from the valence-band top, the study from r²SCAN's energies, in HSE06's gap of 5.7 eV, has (+1/0) at 4.46 eV; (0/−1) unsettled at 4.68 eV. That puts (+1/0) 1.27 eV below HSE06's conduction-band bottom. That study's energy at a charge of 0 isn't plain r²SCAN's, whose self-interaction tends to spread a carrier. The trapped electron's energy is taken from its orbital, as calculated in the same structure without that carrier. Not all of that study's levels are settled.", "At a charge of +1, it has 6 O at 2.12 Å, where Y had 6 O at 2.23 Å. At a charge of −1, it has 6 O at 1.89 to 2.18 Å, where Y had 6 O at 2.23 Å.", "At a charge of −1, DD-RSH-CAM leaves a force of 1.0 eV/Å, net of any in the perfect cell, on an atom, so that state might gain up to some tenths of an eV by relaxing. With self-interaction taken out, the study in r²SCAN traps an electron 1.27 eV from the conduction-band bottom, at a charge of 0. Methods can differ by half an eV or more on such a carrier, even on one structure."]}, "run_times": {"this_property": ["Our DFT code, r²SCAN DFPT permittivity and Born charges with their ground state (10 atoms, 4×4×4 k-mesh, further k-points of its own for the field's response): 9 s on 4 vCPUs (AMD EPYC 9R45).", "Our DFT code, RPA@r²SCAN dielectric matrix at one q-point with its ground state (10 atoms, 4 k-points, 1,346 empty bands, 150 eV screening cutoff): 13 s on 16 vCPUs (AMD EPYC).", "Our DFT code, DD-RSH-CAM single point (10 atoms, 4×4×4 k-mesh): 26 s on 16 vCPUs (AMD EPYC).", "Our DFT code, DD-RSH-CAM's screened stand-in single point with band energies (10 atoms, 4×4×4 k-mesh, bands at 1 k-point): 24 s on 16 vCPUs (AMD EPYC).", "Our DFT code, HSE06 single point with band energies (10 atoms, 4×4×4 k-mesh, bands at 1 k-point): 16 s on 16 vCPUs (AMD EPYC).", "Our DFT code, r²SCAN single point with band energies (10 atoms, 5×5×5 k-mesh, bands at 4 k-points): 8 s on 4 vCPUs (Intel Xeon).", "Our DFT code, r²SCAN DFPT Γ-point phonons, permittivity and Born charges with their ground state (10 atoms, 4×4×4 k-mesh, further k-points of its own for the field's response): 40 s on 4 vCPUs (AMD EPYC).", "pydefect, finite-size charge corrections, 15 runs: 2 to 4 s each on 4 vCPUs, summing to 40 s.", "Our DFT code, DD-RSH-CAM single point of a supercell, 5 runs (60 atoms, 1 k-point): from 3.4 min to 6.2 min on 4 vCPUs (Intel Xeon), summing to 22 min.", "Its runs, timed or not, include those on the perfect crystal, and the semilocal search for the defect's structures."]}}